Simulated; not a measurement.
{"formula": "Ca14Si19", "space_group": "R-3c", "property": "vacancy", "of": {"defect": "Ca vacancy", "site": ["Ca", "6b", 0, 0, 0], "charge": 0}, "method": {"name": "r²SCAN supercell, relaxed in a fixed cell", "program": "dft", "known_error": "In 25 pure metals the vacancy's energy was 0.3 eV from the measured one on average and up to 1.1 eV off; no alloy or metallic compound was checked, and of magnetic compounds only two oxides, whose O vacancies were 0.3 and 0.9 eV too high."}, "notes": ["It is in a supercell of 66 atoms that repeats every 8.6 Å.", "Its cell was run without spin, so no moment was looked for.", "In the compound the chemical potential of Ca is at most its element's, and wherever it is lower, the vacancy costs less by as much.", "An element's sites are numbered in the order in which the structure lists them."], "structure": {"cell": {"a": 8.647, "c": 68.459}, "sites": [["Ca", "6b", 0, 0, 0], ["Ca", "12c", 0, 0, 0.0548], ["Ca", "12c", 0, 0, 0.1099], ["Ca", "18e", 0.2498, 0, 0.25], ["Ca", "36f", 0.0044, 0.2445, 0.187], ["Si", "12c", 0, 0, 0.1528], ["Si", "12c", 0, 0, 0.219], ["Si", "18e", 0.5854, 0, 0.25], ["Si", "36f", 0.0104, 0.2801, 0.7199], ["Si", "36f", 0.0235, 0.4288, 0.809]], "relaxed_in": "r²SCAN", "starting_structure": "a calculated one from the Materials Project"}, "values": {"formation_energy_with_its_atom_put_in_its_element_eV": 1.92, "the_same_with_no_atom_moved_eV": 2.37, "element_as": "fcc Ca (space group Fm-3m)", "change_of_net_moment_muB": null}, "ground_state": {"method": "r²SCAN", "program": "dft", "energy_above_hull_meV_per_atom": 3, "magnetic_order": "none"}, "notes_on_the_results": {"notes": ["Of the sites that DFT relaxed, the cheapest is Ca1.", "Relaxing moves the nearest atoms: 6 Si by 0.09 Å outwards; 8 Ca by 0.16 Å inwards on average.", "A learned potential (PET-OMat) gave DFT its first guesses, and found no other low minimum by pushing the atoms around this vacancy. Also relaxed: Ca4, 0.51 eV higher (its largest move is Si's 0.11 Å); Ca2, 0.87 eV higher (its largest move is Ca's 0.20 Å); Ca5, 0.92 eV higher (its largest move is Ca's 0.21 Å); Ca3, 1.06 eV higher. That comparison is only on the relaxation's coarser k-points."]}, "run_times": {"this_property": ["The learned potential PET-OMat, relaxations of a supercell with a vacancy (65 atoms, 5 defect positions): 43 s on 16 vCPUs (Intel Xeon).", "r²SCAN relaxation in a fixed cell, 6 runs (16 k-points): from 13 s (65 atoms, 6 steps) to 90 s (65 atoms, 5 steps) on 16 vCPUs, summing to 3.8 min.", "r²SCAN single point, 8 runs: from 9 s (66 atoms, 16 k-points) to 41 s (65 atoms, 16 k-points) on 16 vCPUs, summing to 3.3 min.", "Together these used 2.1 vCPU-hours.", "Its runs, timed or not, include those on the perfect crystal, but not any shared ones behind its element's energy."]}}